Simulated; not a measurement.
{"formula": "BaLaAuS3", "space_group": "Pnma", "property": "electric field gradients and quadrupole couplings", "method": {"name": "r²SCAN+rVV10", "program": "dft", "known_error": "These runs use's own PAW data, which differ from the ground state's."}, "notes": ["The gradients are for atoms at rest. Vzz is the tensor's principal value of largest size. A coupling is the size of eQVzz/h, for the isotope's tabulated quadrupole moment Q (Stone, IAEA, INDC(NDS)-0833, 2021). A site's number counts its element's sites in the structure's order.", "Spin–orbit coupling is left out, which can move the gradients at and beside Au. In our tests it moved some heavy elements' by next to nothing, and Bi's in Bi₂Se₃ by over half.", "The remaining notes are on the crystal's structure and ground state.", "The gap in r²SCAN+rVV10 is typically 20 to 30% too narrow, by our tests."], "caution": "Some of these results are doubtful; see the notes after them.", "values": {"sites": {"Ba": {"Vzz_1e21_V_per_m2": 2.3, "asymmetry": 0.83, "isotope": "137Ba", "quadrupole_coupling_size_MHz": 13.1, "highest_NQR_line_MHz": 7.26}, "La": {"Vzz_1e21_V_per_m2": 3.95, "asymmetry": 0.02, "isotope": "139La", "quadrupole_coupling_size_MHz": 19.7, "highest_NQR_line_MHz": 4.21}, "Au": {"Vzz_1e21_V_per_m2": -12.6, "asymmetry": 0.72, "Vzz_axis": "along a", "isotope": "197Au", "quadrupole_coupling_size_MHz": 166, "highest_NQR_line_MHz": 90.0}, "S1": {"Vzz_1e21_V_per_m2": 10.2, "asymmetry": 0.02, "isotope": "33S", "quadrupole_coupling_size_MHz": 17.2, "highest_NQR_line_MHz": 8.58}, "S2": {"Vzz_1e21_V_per_m2": -7.64, "asymmetry": 0.81, "isotope": "33S", "quadrupole_coupling_size_MHz": 12.8, "highest_NQR_line_MHz": 7.07}, "S3": {"Vzz_1e21_V_per_m2": 9.66, "asymmetry": 0.0, "isotope": "33S", "quadrupole_coupling_size_MHz": 16.2, "highest_NQR_line_MHz": 8.11}}}, "structure": {"cell": {"a": 10.695, "b": 4.205, "c": 13.652}, "sites": [["Ba", "4c", 0.2409, 0.25, 0.003], ["La", "4c", 0.4952, 0.25, 0.7537], ["Au", "4c", 0.2544, 0.25, 0.284], ["S", "4c", 0.0679, 0.25, 0.393], ["S", "4c", 0.247, 0.25, 0.6713], ["S", "4c", 0.4457, 0.25, 0.3885]], "relaxed_in": "r²SCAN+rVV10", "starting_structure": "a calculated one from the Open Quantum Materials Database"}, "ground_state": {"method": "r²SCAN+rVV10", "program": "dft", "energy_above_hull_meV_per_atom": 27, "magnetic_order": "none"}, "notes_on_the_results": {"notes": ["By Löwdin's projections in the DFT code, Au's d orbitals hold 9.68 electrons, and dxy + dx²−y² − (dxz + dyz)/2 − dz² is +0.03, with z along the axis of Vzz. These counts move charge from anions to cations, so they compare only between sites with like neighbours, and to about 0.03 electron. A positive imbalance makes Vzz more positive, but uneven p orbitals, which aren't counted, often outweigh it.", "The gradient at Au is less sure than the known error says. Those of linear gold(I) were 11 to 38% too small, and those of square-planar gold(III) up to 1.9 mm/s off, most of all where the measured one is near zero.", "Where the asymmetry is near 1, Vzz's sign and axis say little."]}, "run_times": {"this_property": ["r²SCAN+rVV10 single point with electric field gradients (24 atoms, 72 k-points): 55 s on 4 vCPUs (Intel Xeon).", "r²SCAN+rVV10 single point (24 atoms, 72 k-points): 24 s on 16 vCPUs (AMD EPYC).", "Together these used 10 vCPU-minutes."]}}